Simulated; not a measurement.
{"formula": "Cu5PuBr12", "space_group": "C2/m", "property": "magnetic ground state among collinear orders", "method": {"name": "r²SCAN+rVV10", "program": "dft", "known_error": "On compounds of Ce, Yb and the actinides in our tests, it told rightly whether a magnet has a net moment or is an antiferromagnet in 29 of 41, and gave moments to 30 of 43 that have no magnetic order."}, "notes": ["The moments are spins alone, and a site's is that within a sphere whose radius is about 0.4 of its atom's shortest bond.", "A label such as Cu1 counts that element's sites, in the structure's order.", "The values with spin–orbit coupling rest on a further run, with no atom moved and the spins started along c. All the others leave it out. A small change in an actinide's spin doesn't show that the coupling matters little.", "The polarisation is averaged over about 0.1 eV.", "r²SCAN binds monovalent Cu in halides too weakly against divalent Cu and the metal, by 0.3 to 0.5 eV for each Cu atom in our tests against measurement. So it makes the real CuCl, CuBr and CuI unstable, and halides with less Cu too stable.", "A partly filled 5f shell has several states in r²SCAN, and a calculation can end in one that is up to 0.1 eV per atom above the lowest, with another gap and another ranking of the magnetic orders.", "The moments on plutonium are the spins alone, without the orbital moment, which opposes the spin and is usually as large or larger. The real moments on plutonium, and their order, may be quite different, or they may vanish. With five 5f electrons plutonium's real moment is about 1 μB at most, and with six it is zero, so a larger spin here doesn't mean a larger real moment.", "Without a U, r²SCAN+rVV10 can turn an insulating oxide or halide with moments into a metal.", "r²SCAN+rVV10 can give a metal moments that are too large, or that the real one lacks, and can choose the wrong order."], "caution": "Some of these results are doubtful; see the notes after them.", "structure": {"cell": {"a": 7.027, "b": 10.751, "c": 12.796, "beta": 104.48}, "sites": [["Cu", "2a", 0, 0, 0], ["Cu", "4g", 0, 0.3335, 0], ["Cu", "4h", 0, 0.1779, 0.5], ["Pu", "2d", 0, 0.5, 0.5], ["Br", "4i", 0.0876, 0, 0.3862], ["Br", "4i", 0.3313, 0, 0.8823], ["Br", "8j", -0.0996, 0.3189, 0.6327], ["Br", "8j", 0.1706, 0.1661, 0.1162]], "relaxed_in": "r²SCAN+rVV10", "starting_structure": "a calculated one from the Alexandria database"}, "values": {"magnetic_order": "ferrimagnetic", "kind_of_order_is_decided_in_this_method": false, "net_moment_μB_per_formula_unit": 3.0, "magnetisation_T": 0.075, "site_moments_μB": {"Cu1": 0.48, "Cu2": -0.48, "Cu3": -0.25, "Pu": 4.59, "Br1": -0.09, "Br2": -0.16, "Br3": -0.06}, "spin_polarisation_at_fermi_level_percent": 97, "whole_band_gap_of_the_insulating_spin_eV": 0.63, "with_spin_orbit": {"sizes_of_spin_moments_μB": {"Cu": {"from": 0.22, "to": 0.48}, "Pu": 4.33, "Br": {"from": 0.0, "to": 0.16}}, "net_spin_moment_μB_per_formula_unit": 2.87}, "without_it_on_the_same_k_points": {"sizes_of_spin_moments_μB": {"Cu": {"from": 0.25, "to": 0.48}, "Pu": 4.58, "Br": {"from": 0.0, "to": 0.16}}, "net_spin_moment_μB_per_formula_unit": 3.0}, "list_of_orders": [{"order": "the ground state's order (spins opposed in none of the Cu2–Cu2 pairs at 3.59 Å, all of the Cu1–Cu2 pairs at 3.59 Å and none of the Cu1–Pu pairs at 6.48 Å)", "energy_meV_per_magnetic_atom": -38}, {"order": "spins opposed in all of the Cu2–Cu2 pairs at 3.59 Å, half of the Cu1–Cu2 pairs at 3.59 Å and all of the Cu1–Pu pairs at 6.48 Å", "energy_meV_per_magnetic_atom": -37}, {"order": "spins opposed in none of the Cu2–Cu2 pairs at 3.59 Å, none of the Cu1–Cu2 pairs at 3.59 Å and all of the Cu1–Pu pairs at 6.48 Å", "energy_meV_per_magnetic_atom": -37}, {"order": "parallel spins", "energy_meV_per_magnetic_atom": 0}]}, "ground_state": {"method": "r²SCAN+rVV10", "program": "dft", "energy_above_hull_meV_per_atom": 36}, "notes_on_the_results": {"notes": ["By their coarse meshes of k-points, the list's energies can be several meV off.", "The crystal's relaxation moved far from the starting structure.", "The magnetic order is undecided, since the lowest states are too close to rank with confidence. One of them has a net moment of 1.0 μB per formula unit, and the values are for another. Spins are opposed in all of the Cu1–Cu2 pairs at 3.59 Å and in all at 3.94 Å.", "This is the lowest state found from 49 collinear starts. The list's distances and energies, per magnetic atom, are from rougher runs with fewer k-points, on the structure relaxed from parallel spins. With the two compared states relaxed and with the full k-points, this state lies 3.3 meV per magnetic atom below parallel spins. The list leaves out further states, from −37 up. The atoms that count as magnetic here are 3/5 of the Cu and all of the Pu.", "It is a half-metal, with its gap in the minority spin. r²SCAN puts the filled 5f levels of plutonium too high and the empty ones too low, which can close a gap, and then makes its magnetic order and spin polarisation unreliable."]}}